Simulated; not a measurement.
{"material": "amorphous SiO₂/largely crystalline HfO₂ with an oxide layer of Al, at 3.6×10¹⁴ cations/cm²", "family": "thinner and thicker dipole layers between amorphous silica and largely crystalline hafnia", "design": {"dopant": "Al", "codopant": null, "share": 50, "cations": 4}, "added_cations_1e14_per_cm2": {"Al": 3.63}, "method": "Learned potentials made this structure. NEP89 quenched the two films, and PET-MAD relaxed them, and then, with every mass set to 25 u, melted the middle of the stack at 5000 K, held it at 3200 K for 4.5 ps, cooled it to 1400 K in 9 ps and then to 100 K, and relaxed it. r²SCAN at 500 eV (PAW, Γ point, dipole correction) then relaxed it for up to 12 steps, towards 0.12 eV/Å. Atoms tagged 0 stayed where the potentials put them, and those tagged 2 moved as one body. The undoped stacks' and crystalline oxides' values were calculated beforehand in the DFT code, with the same PAW files. A threshold shift is the vacuum step of a blank, which is the same stack with a layer of HfO₂, less this stack's. The blank's layer has as many cations as this one. What HSE06 adds to the blank is taken from a blank with eight. No cell was tested for whether bonds still join the silica to the hafnia.", "check_against_measurements": "At this dose the method failed its check. With La, Al and Y, mean shifts from the blank were 0.165 V off, where predicting no shift gives 0.166, though the three came out in the measured order. From the stack with no layer, which wasn't the check's zero, they were 0.05 V off. The measured values were interpolated or scaled from other doses, and the other elements and quantities are unchecked at this one. Measured with Al alone, in other stacks: +40 mV for each 10¹⁴/cm² (Suarez-Segovia et al., IEEE Electron Device Letters), and +0.12 V for 0.56 nm of its oxide (Zheng et al., IEEE Transactions on Electron Devices, 2022).", "limits": "There is no silicon channel, gate metal or fixed charge, and the layer was put at the interface by hand. The potentials have no explicit long-range electrostatics. PET-MAD's energies favour large dipoles more than r²SCAN's do, so it probably exaggerates differences between layers. The slab's free faces can set its gap. The melt's height is fixed by an assumed volume for each oxide, which the added thickness mostly repeats.", "note": "This is one small glass. Its step scatters from glass to glass by 0.6 to 1.2 V, depending on the layer, so only the mean of many is a prediction. A state's shares are as the DFT code divides it among the atoms, and another division would give other shares.", "zero_of_the_shifts": "The blank only adds HfO₂ to HfO₂, which should shift nothing, yet its vacuum step lies 0.21 ± 0.05 V from that of the stack with no layer, for an unknown cause. So the zero of these shifts is unsure by about that much, and those from the blank were mostly more negative than the measured ones.", "threshold_shift_of_all_cells_V": {"mean": 0.254, "standard_error": 0.081, "cells": 128, "mean_from_the_stack_with_no_layer": 0.468}, "r2SCAN": {"vacuum_step_hafnia_less_silica_eV": -0.898, "slab_gap_eV": 4.463, "highest_filled_state_shares": {"Si": 0.0, "O": 0.95, "Hf": 0.05, "Al": 0.0}, "lowest_empty_state_shares": {"Si": 0.0, "O": 0.39, "Hf": 0.61, "Al": 0.0}, "threshold_shift_V": -0.436, "largest_force_left_eV_per_angstrom": 0.105, "dopants": {"Al": {"effective_coordination_number": 3.99, "oxygen_bond_angstrom": 1.799, "share_of_its_oxygens_on_Si": 0.27, "share_of_its_oxygens_on_Hf": 0.93}}, "Si_O_Si_bridges": 41, "oxygens_on_one_Si": 14, "O_O_bonds": 0}, "structure_from_the_learned_potentials": {"cell_angstrom": [10.5, 10.5, 28.0], "elements": "Si O O Si Si O O O O Si O O O Si O Si O Si O O O O Si O Si Si Si Si O O Si O O O Si Si Si Si O O O O Si O O O Si O O O O O O O O Si O O O O O O O O O Si O Si O Si O Si O O O Hf O O Hf O Hf Hf Hf O O Hf Hf O Hf O O O Hf O Hf O O O O O Hf Hf O O Hf O Hf O O O O O O Hf Hf O O Hf O O O O O Hf O Hf O O O Hf O Hf O O O Hf Hf O O Hf O O O O O Al O Al O O Al O Al O", "tags": "0111101011101010110111000111001100110100100001010011111111011110001000012122112121212112222112111121222122111121111221221211222222122112121121211111111111", "positions_angstrom": [[6.169, 8.598, 8.687], [1.554, 7.621, 11.52], [9.879, 3.251, 9.811], [8.666, 0.077, 11.68], [6.958, 6.631, 12.125], [3.147, 6.063, 6.928], [0.103, 2.679, 12.175], [7.966, 6.501, 6.184], [5.366, 8.429, 10.096], [0.151, 8.33, 12.027], [7.86, 0.548, 16.005], [3.481, 0.656, 8.347], [6.03, 5.316, 12.155], [1.668, 5.991, 7.618], [7.412, 9.556, 11.357], [1.436, 3.488, 6.319], [9.316, 2.459, 14.619], [0.208, 2.823, 13.791], [7.749, 8.847, 8.878], [0.527, 4.36, 14.092], [4.962, 1.133, 10.364], [3.834, 4.6, 13.366], [9.06, 3.06, 6.664], [9.16, 4.525, 7.309], [2.323, 1.757, 8.535], [10.339, 3.973, 11.195], [4.511, 4.879, 11.887], [2.01, 6.277, 10.671], [2.502, 4.258, 5.306], [5.231, 5.897, 5.528], [8.534, 7.61, 9.695], [9.345, 4.952, 11.999], [0.892, 1.212, 9.057], [1.892, 6.64, 9.098], [5.86, 9.091, 11.494], [8.075, 3.278, 15.244], [6.396, 6.218, 6.672], [2.649, 1.102, 13.59], [6.425, 4.864, 7.609], [9.197, 1.808, 7.698], [2.73, 10.04, 13.986], [5.918, 7.503, 7.527], [6.14, 3.351, 7.032], [2.119, 2.193, 6.983], [5.834, 2.175, 8.101], [2.896, 2.728, 9.696], [3.899, 4.96, 5.955], [4.82, 9.955, 12.332], [10.445, 3.09, 5.724], [4.702, 3.563, 6.283], [5.678, 8.573, 18.717], [4.656, 3.39, 11.373], [1.163, 4.929, 10.964], [8.04, 0.854, 12.939], [5.865, 7.816, 12.56], [3.796, 2.126, 10.923], [3.563, 5.903, 11.075], [9.013, 0.824, 10.266], [7.493, 2.953, 6.149], [10.214, 6.491, 15.846], [7.419, 6.791, 10.567], [9.689, 7.874, 10.791], [0.48, 3.981, 17.191], [9.209, 6.753, 8.516], [0.376, 6.528, 6.697], [5.028, 0.92, 8.766], [10.099, 9.864, 12.174], [9.854, 1.72, 9.18], [5.696, 10.062, 8.266], [9.309, 6.097, 7.067], [1.32, 4.409, 7.678], [3.702, 5.758, 14.524], [7.405, 10.198, 20.877], [0.169, 7.782, 13.64], [2.151, 2.462, 22.642], [5.656, 3.834, 21.167], [1.562, 6.446, 18.262], [5.746, 10.329, 14.837], [3.907, 6.417, 22.27], [4.017, 10.275, 17.48], [2.155, 3.832, 21.169], [4.653, 3.334, 15.197], [9.154, 9.084, 21.17], [7.939, 3.366, 16.854], [5.658, 5.272, 22.693], [9.259, 5.114, 17.166], [0.359, 7.998, 18.54], [7.404, 7.672, 20.685], [0.407, 6.419, 22.27], [0.402, 7.671, 20.685], [9.155, 7.713, 22.643], [4.122, 6.241, 17.646], [6.0, 9.958, 16.89], [5.657, 0.022, 22.692], [0.402, 2.403, 18.565], [1.298, 1.719, 14.241], [5.74, 3.489, 19.07], [2.282, 3.638, 19.073], [2.152, 7.712, 22.645], [1.977, 1.236, 18.375], [2.154, 9.083, 21.171], [7.407, 6.418, 22.269], [3.9, 7.671, 20.686], [2.87, 4.832, 15.555], [0.405, 1.169, 22.267], [0.405, 10.196, 20.879], [3.456, 8.282, 17.768], [2.201, 8.105, 16.248], [6.641, 2.643, 14.704], [2.061, 8.963, 19.047], [0.401, 2.42, 20.683], [6.06, 1.013, 18.211], [10.355, 9.12, 16.711], [9.684, 5.846, 13.831], [7.55, 7.649, 18.623], [9.155, 0.022, 22.693], [3.898, 2.42, 20.684], [2.474, 4.916, 17.585], [0.407, 4.948, 20.88], [2.156, 0.021, 22.694], [4.045, 2.949, 16.993], [5.652, 2.464, 22.638], [3.42, 7.18, 13.948], [4.385, 8.976, 14.039], [2.158, 5.27, 22.694], [3.906, 1.17, 22.268], [9.152, 2.464, 22.639], [3.905, 4.947, 20.879], [5.653, 7.713, 22.641], [9.155, 3.834, 21.167], [9.119, 3.709, 19.042], [7.406, 1.17, 22.266], [3.904, 10.196, 20.88], [9.344, 6.522, 18.541], [5.079, 8.148, 16.063], [5.654, 9.084, 21.169], [3.888, 1.677, 18.542], [7.401, 2.423, 20.682], [7.093, 6.138, 17.346], [7.358, 2.496, 18.625], [9.156, 5.272, 22.693], [9.137, 9.017, 19.091], [7.406, 4.949, 20.877], [9.357, 1.153, 18.135], [8.386, 4.851, 15.066], [8.999, 10.199, 17.144], [5.234, 5.477, 15.189], [0.608, 8.025, 15.502], [2.813, 1.458, 12.01], [7.704, 8.909, 17.096], [5.547, 6.477, 16.62], [8.066, 6.842, 13.227], [7.166, 0.822, 14.421], [3.89, 1.875, 14.291]]}, "structure_after_r2SCAN": {"cell_angstrom": [10.5, 10.5, 28.0], "elements": "Si O O Si Si O O O O Si O O O Si O Si O Si O O O O Si O Si Si Si Si O O Si O O O Si Si Si Si O O O O Si O O O Si O O O O O O O O Si O O O O O O O O O Si O Si O Si O Si O O O Hf O O Hf O Hf Hf Hf O O Hf Hf O Hf O O O Hf O Hf O O O O O Hf Hf O O Hf O Hf O O O O O O Hf Hf O O Hf O O O O O Hf O Hf O O O Hf O Hf O O O Hf Hf O O Hf O O O O O Al O Al O O Al O Al O", "tags": "0111101011101010110111000111001100110100100001010011111111011110001000012122112121212112222112111121222122111121111221221211222222122112121121211111111111", "positions_angstrom": [[6.169, 8.598, 8.687], [1.635, 7.651, 11.474], [9.908, 3.26, 9.797], [8.727, 0.104, 11.671], [7.037, 6.637, 12.131], [3.147, 6.063, 6.928], [0.19, 2.714, 12.144], [7.966, 6.501, 6.184], [5.409, 8.445, 10.121], [0.242, 8.391, 11.964], [8.014, 0.74, 16.033], [3.481, 0.656, 8.347], [6.114, 5.313, 12.107], [1.668, 5.991, 7.618], [7.49, 9.554, 11.383], [1.436, 3.488, 6.319], [9.418, 2.575, 14.566], [0.317, 2.902, 13.75], [7.749, 8.847, 8.878], [0.668, 4.437, 14.034], [4.978, 1.165, 10.356], [3.892, 4.804, 13.339], [9.06, 3.06, 6.664], [9.16, 4.525, 7.309], [2.323, 1.757, 8.535], [10.407, 3.998, 11.163], [4.572, 4.936, 11.854], [2.078, 6.29, 10.656], [2.502, 4.258, 5.306], [5.231, 5.897, 5.528], [8.569, 7.636, 9.692], [9.44, 5.0, 11.973], [0.892, 1.212, 9.057], [1.892, 6.64, 9.098], [5.938, 9.091, 11.514], [8.214, 3.433, 15.199], [6.396, 6.218, 6.672], [2.742, 1.189, 13.614], [6.425, 4.864, 7.609], [9.197, 1.808, 7.698], [2.883, 10.156, 14.106], [5.918, 7.503, 7.527], [6.14, 3.351, 7.032], [2.119, 2.193, 6.983], [5.834, 2.175, 8.101], [2.908, 2.733, 9.688], [3.899, 4.96, 5.955], [4.934, 9.996, 12.35], [10.445, 3.09, 5.724], [4.702, 3.563, 6.283], [5.934, 8.735, 18.684], [4.628, 3.414, 11.42], [1.254, 4.929, 10.948], [8.142, 0.911, 12.922], [5.934, 7.816, 12.576], [3.805, 2.143, 10.925], [3.651, 5.95, 11.0], [9.001, 0.833, 10.238], [7.493, 2.953, 6.149], [10.428, 6.602, 15.775], [7.477, 6.813, 10.573], [9.763, 7.916, 10.746], [0.726, 4.197, 17.161], [9.209, 6.753, 8.516], [0.376, 6.528, 6.697], [5.028, 0.92, 8.766], [10.19, 9.922, 12.1], [9.854, 1.72, 9.18], [5.696, 10.062, 8.266], [9.309, 6.097, 7.067], [1.32, 4.409, 7.678], [3.84, 5.922, 14.533], [7.692, 10.432, 20.782], [0.299, 7.886, 13.582], [2.438, 2.696, 22.548], [5.942, 4.067, 21.073], [1.905, 6.565, 18.592], [5.893, 10.508, 14.847], [4.194, 6.651, 22.175], [4.232, 10.381, 17.478], [2.442, 4.066, 21.075], [4.788, 3.476, 15.13], [9.441, 9.318, 21.075], [8.13, 3.531, 16.801], [5.944, 5.506, 22.599], [9.456, 5.26, 17.121], [0.712, 8.168, 18.36], [7.69, 7.906, 20.591], [0.694, 6.653, 22.175], [0.689, 7.905, 20.591], [9.442, 7.947, 22.548], [4.398, 6.369, 17.618], [6.213, 10.138, 16.897], [5.943, 0.256, 22.598], [0.642, 2.584, 18.484], [1.375, 1.784, 14.237], [6.058, 3.758, 18.983], [2.606, 3.753, 18.976], [2.439, 7.946, 22.55], [2.178, 1.387, 18.264], [2.441, 9.317, 21.077], [7.693, 6.652, 22.174], [4.186, 7.905, 20.592], [3.068, 4.96, 15.578], [0.692, 1.403, 22.173], [0.692, 10.43, 20.785], [3.796, 8.397, 17.936], [2.229, 8.078, 16.544], [6.784, 2.796, 14.668], [2.318, 9.203, 19.004], [0.688, 2.654, 20.589], [6.248, 1.166, 18.259], [10.54, 9.315, 16.531], [9.836, 5.946, 13.775], [7.863, 7.811, 18.543], [9.442, 0.256, 22.599], [4.185, 2.654, 20.589], [2.672, 5.15, 17.602], [0.693, 5.182, 20.786], [2.442, 0.255, 22.599], [4.36, 2.987, 16.913], [5.939, 2.697, 22.544], [3.464, 7.371, 14.086], [4.55, 9.114, 14.104], [2.444, 5.504, 22.6], [4.192, 1.403, 22.173], [9.439, 2.697, 22.544], [4.192, 5.181, 20.785], [5.939, 7.947, 22.547], [9.442, 4.068, 21.073], [9.358, 3.916, 18.95], [7.692, 1.404, 22.172], [4.191, 10.43, 20.785], [9.636, 6.726, 18.423], [5.277, 8.296, 16.069], [5.941, 9.318, 21.074], [4.07, 1.823, 18.507], [7.687, 2.657, 20.588], [7.343, 6.315, 17.271], [7.578, 2.656, 18.555], [9.443, 5.506, 22.599], [9.454, 9.23, 18.945], [7.693, 5.183, 20.783], [9.601, 1.35, 18.065], [8.547, 4.994, 15.009], [9.229, 10.348, 17.137], [5.402, 5.648, 15.114], [0.806, 8.138, 15.448], [2.846, 1.424, 12.002], [7.916, 9.068, 17.03], [5.783, 6.615, 16.555], [8.171, 6.895, 13.2], [7.328, 0.975, 14.434], [3.974, 2.055, 14.209]]}, "run_times": ["melt and quench of 2 cells with the learned potential PET-MAD, 64 runs (154 atoms): 1,910 to 7,190 s each on 4 vCPUs (AMD EPYC, Intel Xeon).", "r²SCAN relaxation, 128 runs (154 atoms): 103 to 840 s each on 16 vCPUs (AMD EPYC, Intel Xeon).", "HSE06 single point, 4 runs (154 atoms): 361 to 595 s each on 16 vCPUs (AMD EPYC)."]}